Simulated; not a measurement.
{"formula": "PdS2O5", "space_group": "Cmcm", "property": "band gap", "method": {"name": "HSE06, without phonons or spin–orbit coupling, but for the values that name the coupling", "program": "dft", "known_error": "We have no test on such crystals, and in our tests on nine compounds of Pd, Pt or Ir without moments, none an oxide, fluoride or chloride, HSE06 missed the measured gap by 0.3 eV on average, either way."}, "notes": ["HSE06's band edges were sought on its k-mesh, at points where the ground state's bands lie at or near their edges, and where its own levels pointed to a narrower gap. So a place that symmetry doesn't fix is usually taken from those bands, and is only rough.", "Coordinates of k are in the reciprocal axes of the conventional cell."], "caution": "The crystal's structure or ground state is in some doubt; see the notes after the results.", "structure": {"cell": {"a": 11.505, "b": 6.302, "c": 6.26}, "sites": [["Pd", "4a", 0, 0, 0], ["S", "8g", 0.1302, 0.3534, 0.25], ["O", "4c", 0, 0.4749, 0.25], ["O", "16h", 0.1263, 0.2174, 0.0525]], "relaxed_in": "r²SCAN+rVV10", "starting_structure": "a guess, made by putting other elements into another crystal's structure, and relaxing or resizing it with learned potentials"}, "values": {"band_gap_eV": 2.5, "gap_type": "indirect, but nearly direct", "valence_top_at": "near k = (0, 0.62, 0)", "conduction_bottom_at": "near k = (0, 0.47, 0)", "least_direct_gap_eV": 2.51, "least_direct_gap_at": "zone-boundary point k = (0.5, 0.5, 0)", "band_gap_with_spin_orbit_eV": 2.49}, "ground_state": {"method": "r²SCAN+rVV10", "program": "dft", "energy_above_hull_meV_per_atom": 93, "band_gap_eV": 0.88, "magnetic_order": "none"}, "notes_on_the_results": {"notes": ["At their nearest, the two edges' k-points lie 0.15 Å⁻¹ apart.", "The gap with spin–orbit coupling is HSE06's, less the 0.01 eV that the coupling takes from the gap in r²SCAN on this structure.", "The remaining notes are on the crystal's structure and ground state.", "The crystal's relaxation moved far from the starting structure.", "The crystal's relaxation began in space group C2/c with 16 atoms in the primitive cell, and ended within 0.03 Å of the higher symmetry of space group Cmcm."]}, "run_times": {"this_property": ["HSE06 single point with band energies (16 atoms, 90 k-points, bands at 5 k-points): 26 s on 16 vCPUs (AMD EPYC).", "r²SCAN single point, 2 runs (16 atoms): 8 s (36 k-points) and 16 s (180 k-points) on 4 vCPUs (AMD EPYC).", "r²SCAN single point with band energies (16 atoms, 5×5×5 k-mesh, bands at 124 k-points): 15 s on 16 vCPUs (AMD EPYC).", "r²SCAN single point with band energies, 2 runs (16 atoms, 5×5×5 k-mesh): 17 s (bands at 28 k-points) and 19 s (bands at 10 k-points) on 4 vCPUs (AMD EPYC).", "r²SCAN+SOC single point with band energies (16 atoms, 72 k-points, with a search for the band edges over many further k-points): 9 s on 16 vCPUs (AMD EPYC).", "Together these used 17 vCPU-minutes.", "Of these, the runs added for a study of the band edges with spin–orbit coupling (methods run: r²SCAN, r²SCAN+SOC) used 10 vCPU-minutes.", "A calculation may also rest on runs that weren't added for it."]}}